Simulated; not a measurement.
{"formula": "Sc6GaSb2", "space_group": "P-62m", "property": "magnetic ordering temperature, exchange couplings and magnons", "method": {"name": "r²SCAN linear response, with a classical Monte Carlo", "program": "The DFT code and UppASD 6.0.2"}, "notes": ["The spins are turned slightly, with all the electrons free to relax, and the energy is mapped on E = −Σ J e·e over pairs of unit vectors, so a positive J favours parallel spins.", "The Curie–Weiss temperature is much rougher than an ordering temperature, and can have the wrong sign where couplings compete.", "A coupling's neighbours are the number of such pairs that an atom of its first site has, on average.", "An element's sites are numbered as they come in the structure.", "The values leave out spin–orbit coupling.", "The remaining notes are on the crystal's structure and ground state.", "r²SCAN can give a metal moments that are too large, or that the real one lacks, and can choose the wrong order."], "caution": "Some of these results are doubtful; see the notes after them.", "values": {"curie_temperature_K": 536, "mean_field_temperature_K": 808, "curie_weiss_temperature_K": 781, "model_keeps_the_order": true, "magnon_bandwidth_meV": 862, "spin_wave_stiffness_meV_Å2": 514, "exchange_stiffness_pJ_per_m": 5.9, "mean_spins_with_what_they_induce_μB": {"Sc1": 1.05, "Sc2": 0.92}, "chief_couplings": [{"pair": "Sc2–Sc2", "distance_Å": 3.15, "neighbours": 2, "J_meV": 20.0}, {"pair": "Sc2–Sc2", "distance_Å": 4.14, "neighbours": 2, "J_meV": -2.1}, {"pair": "Sc1–Sc2", "distance_Å": 3.38, "neighbours": 4, "J_meV": 36.7}, {"pair": "Sc1–Sc2", "distance_Å": 3.4, "neighbours": 2, "J_meV": 26.0}, {"pair": "Sc1–Sc2", "distance_Å": 5.65, "neighbours": 4, "J_meV": 4.7}, {"pair": "Sc1–Sc1", "distance_Å": 4.0, "neighbours": 4, "J_meV": 6.0}, {"pair": "Sc1–Sc1", "distance_Å": 4.14, "neighbours": 2, "J_meV": -8.4}, {"pair": "Sc1–Sc1", "distance_Å": 5.3, "neighbours": 2, "J_meV": -9.8}]}, "structure": {"cell": {"a": 7.584, "c": 4.136}, "sites": [["Sc", "3f", 0.4038, 0, 0], ["Sc", "3g", 0.7598, 0, 0.5], ["Ga", "1a", 0, 0, 0], ["Sb", "2d", "1/3", "2/3", 0.5]], "relaxed_in": "r²SCAN", "starting_structure": "a calculated one from the Alexandria database"}, "ground_state": {"method": "r²SCAN", "program": "dft", "energy_above_hull_meV_per_atom": 0, "magnetic_order": "ferromagnetic"}, "notes_on_the_results": {"notes": ["In this calculation it is a metal. The moments on Ga (0.11 μB) and Sb (0.21 μB) count as induced, and not as spins. Induced moments are by Hirshfeld's partitioning.", "All of one atom's couplings add up to: Sc1 +181, Sc2 +233 meV. The model fades them out between 12 and 24 Å, and each sum is of the faded ones, though the chief couplings are given whole.", "In the model this order is stable against every small turn, so no spiral, canting or other order lies lower.", "Moments this small change their size as they turn, which the model leaves out, so the temperatures may be wrong by a factor of two or more. Couplings that oppose this order cancel 35% of those that favour it. The Monte Carlo's figure is sensitive to errors in that share.", "The magnons are from linear spin-wave theory without anisotropy. Their stiffness is the geometric mean of three principal values that run from 380 to 600 meV Å². The higher magnons would be broadened by the electrons' spin flips. The model holds these small moments at a fixed size, so its magnons may be far off.", "The response is on a k-mesh of 588 points, with a smearing of 0.1 eV.", "A metal's distant couplings converge slowly. In our test on 142 metals of up to 16 atoms, by the force theorem, a k-mesh 1.5 times as fine, with the couplings faded out by 36 Å, changed the mean-field temperature by a median 1%. It changed those stiffnesses and magnon speeds that we would give as values by a median 3%, and one in ten by over 14%, and it reversed the order's stability against small turns in 9 of the metals."]}, "run_times": {"this_property": ["r²SCAN single point (9 atoms, 112 k-points, spin-polarised, light settings): 33 s on 4 vCPUs (Intel Xeon).", "r²SCAN single point with exchange couplings (9 atoms, 588 k-points, spin-polarised): 6.9 min on 16 vCPUs (Intel Xeon).", "UppASD, classical Heisenberg Monte Carlo temperature scan with the model's ground state and spin waves (6 spins and 5,082 couplings per cell, supercells of some thousands of spins): 6.1 min on 4 vCPUs (AMD EPYC).", "Together these used 2.3 vCPU-hours."]}}